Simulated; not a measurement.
{"material": "amorphous Ta₆₀Zr₃₄Te₆ oxide", "family": "optical oxide films and glasses", "design": {"base": "Ta", "second": "Zr", "second_percent": 34, "third": "Te", "third_percent": 6, "fourth": null, "fourth_percent": 0}, "nominal_atomic_percent": {"O": 69.7, "Ta": 18.18, "Te": 1.82, "Zr": 10.3}, "method": "The learned potential PET-MAD-S 1.6 cooled 6 melts of about 99 atoms (starting temperature 4100 to 4500 K) at 90 to 98 K/ps, with its pressure corrected to DFT's, to 45% of their starting temperature, and then to 300 K in a few ps. r²SCAN+rVV10 then relaxed each glass's atoms and volume at 0 K. Springs kept the hot anions from pairing. So fast a quench leaves more disorder than a real glass has, and the composition may really crystallise or unmix. VASP then calculated the cells in r²SCAN+rVV10 at one k-point, without spin. A cell counts as relaxed if no force is over 0.15 eV/Å. A learned potential proposes how the ions follow a strain or a field, and directions in which it slides are pinned. That can leave one cell's modulus a fifth too high. The moduli are Voigt's averages, an upper bound. Neighbours are counted within 1.32 times the cation's usual distance to its three nearest anions, and their means are over the cations. The mean bond length averages each kind of bond's median. The formation energy is from the elements' crystals and molecules, whose runs had their own cutoff and k-meshes, with no correction. The electrons' responses are plain r²SCAN's. The spectrum is of independent electrons on a finer mesh, with the empty bands raised by HSE06's shift. Tauc's line is fitted where α is 30,000 to 200,000 per cm, and no gap is given where it ends well below the cells' lowest transitions. The index is at 633 nm, from ε∞ in a finite field, with that spectrum's dispersion.", "check_against_measurements": {"summary": "Against measurements on dense films and bulk glasses of oxides and oxynitrides, this method's mean error, and its root-mean-square error in a change, were: density 1% low and 5% (45 cases); Young's modulus 18% low and 21% (29 cases); index 1% high and 3% (34 cases); dielectric constant κ 3% low and 37% (76 cases); Tauc gap 13% low and 23% (31 cases, and 1 with no value). Over amorphous materials of all sorts, they were 1% high and 2% for 50 bond lengths, and 1% high and 13% for 53 coordination numbers. No formation energy or thermal conductivity was compared.", "properties": {"density": {"bar": "met", "least_change_taken_as_resolved": "12%"}, "Young's modulus": {"bar": "missed, with an error in a change of 21% (23% among films), against a bar of 11% and 64% for predicting no change", "least_change_taken_as_resolved": "26%"}, "refractive index": {"bar": "missed, with an error in a change of 4.1% among films, against a bar of 3.5% and 19% for predicting no change", "least_change_taken_as_resolved": "7%"}, "dielectric constant κ": {"bar": "missed, with an error in a change of 37% (45% among films), against a bar of 15% and 90% for predicting no change", "least_change_taken_as_resolved": "57%"}, "Tauc gap": {"bar": "missed, with an error in a change of 23%, against a bar of 9% and 39% for predicting no change", "least_change_taken_as_resolved": "26%"}, "mean bond length": {"bar": "missed, with an error in a change of 2.7% among films, against a bar of 2% and 22% for predicting no change", "least_change_taken_as_resolved": "4%"}, "mean coordination number": {"bar": "missed, with an error in a change of 13% (15% among films), against a bar of 10% and 69% for predicting no change", "least_change_taken_as_resolved": "17%"}}}, "known_limit": "In the comparison with measurements, five of nine films with much La or Zr had a calculated κ of 1.6 to 1.8 times the measured one, though two of LaLuO₃ had a third too little. So a rise in κ that comes from adding either may not be real.", "density_g_per_cm3": {"mean": 6.931, "standard_error": 0.045, "cells": 6}, "youngs_modulus_gpa": {"mean": 105.296, "standard_error": 4.894, "cells": 6}, "refractive_index": {"mean": 2.143, "standard_error": 0.008, "cells": 4}, "static_dielectric_constant": {"mean": 19.553, "standard_error": 0.569, "cells": 4}, "tauc_gap_ev": {"mean": 4.602, "standard_error": 0.05, "cells": 4}, "mean_coordination": {"mean": 5.872, "standard_error": 0.056, "cells": 6}, "mean_bond_length_angstrom": {"mean": 2.029, "standard_error": 0.006, "cells": 6}, "formation_energy_ev_per_atom": {"mean": -3.118, "standard_error": 0.011, "cells": 6}, "reuss_lower_bound_on_youngs_modulus_gpa": 91.339, "neighbours": {"O": {"Ta": {"number": 1.519, "median_distance_angstrom": 1.971}, "Te": {"number": 0.104, "median_distance_angstrom": 1.948}, "Zr": {"number": 0.93, "median_distance_angstrom": 2.133}}, "Ta": {"O": {"number": 5.824, "median_distance_angstrom": 1.971}}, "Te": {"O": {"number": 3.909, "median_distance_angstrom": 1.948}}, "Zr": {"O": {"number": 6.311, "median_distance_angstrom": 2.133}}}, "spectrum": {"note": "Near and below the gap it includes the defect states that so fast a quench leaves.", "photon_energy_ev": [3.6, 4.1, 4.6, 5.1, 5.6, 6.1, 6.6, 7.1, 7.6], "epsilon_2": [0.0, 0.0, 0.075, 0.55, 2.026, 4.143, 5.562, 5.926, 5.535]}, "notes_on_the_results": {"remarks": ["HSE06's highest filled and lowest empty levels at Γ, which may be a defect's, lie 4.74, 4.18, 4.58, 4.44 eV apart in the cells. It puts the six levels on each side of the gap 1.05 eV further apart, on average, than r²SCAN does.", "Tauc's line is fitted to the cells' mean r²SCAN spectrum of independent electrons, raised by that much, where α is 30,000 to 200,000 cm⁻¹. α first reaches 10,000 cm⁻¹ at 4.50 eV and 100,000 cm⁻¹ at 5.35 eV.", "The cells' own indices are 2.161, 2.151, 2.139, 2.123, and those cells' mean density is 6.894 g/cm³."]}, "run_times": ["melt and quench on the learned potential PET-MAD-S 1.6 (with VASP's single points, to correct its pressure), 6 runs (99 atoms): 6,226 to 6,642 s each on 4 vCPUs (AMD EPYC).", "r²SCAN+rVV10 relaxation in VASP, 6 runs (99 atoms): 352 to 3,402 s each on 16 vCPUs (AMD EPYC, Intel Xeon).", "r²SCAN response to a field in VASP, 4 runs (99 atoms): 1,950 to 2,054 s each on 16 vCPUs (AMD EPYC, Intel Xeon).", "r²SCAN+rVV10 force constants in VASP, 4 runs (99 atoms): 549 to 805 s each on 16 vCPUs (AMD EPYC, Intel Xeon).", "r²SCAN+rVV10 elastic constants in VASP, 6 runs (99 atoms): 1,025 to 1,833 s each on 16 vCPUs (AMD EPYC, Intel Xeon).", "HSE06 levels in VASP, 4 runs (99 atoms): 171 to 425 s each on 16 vCPUs (AMD EPYC, Intel Xeon).", "r²SCAN optical spectrum in VASP, 4 runs (99 atoms): 807 to 1,330 s each on 16 vCPUs (AMD EPYC)."]}